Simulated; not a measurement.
{"property": "formation energy and charge levels of a defect in a 2D semiconductor or insulator", "host": "monolayer WS₂ (2H) under 4% biaxial tension", "formula": "WS2", "defect": "C on a site of S", "symbol": "C_S", "series": ["Atoms on a site of S, in monolayer WS₂ under 4% biaxial tension, with what is put in changing", "C_S in monolayer WS₂, with the biaxial strain changing"], "method": "Plane-wave PAW DFT in our DFT code, on a free-standing monolayer that repeats only in its plane, with no symmetry and no vibrations. r²SCAN+rVV10 made 73 rough relaxations in a cell of 48 sites at one k-point, from different sites, remade bonds, random moves and net spins, and from the lowest neutral shapes among 120 relaxations in the learned potential PET-MAD and in another. r²SCAN+rVV10 relaxed the lowest few at each charge in the main cell of 108 sites at Γ, and HSE06, which has no dispersion here, relaxed the lowest few of those, and each charge's shape at the next. r²SCAN+rVV10 also tried HSE06's lowest. rev-vdW-DF2 relaxed only r²SCAN+rVV10's lowest, or failing that HSE06's. Each of these three functionals has its own lattice, which is strained and held. Forces were brought under 0.025 eV/Å. The charges from −2 to +2 were tried. The screened hybrid is a single point on HSE06's structure. It is r²SCAN with a share of exact exchange that follows the sheet's calculated screening, from 6% at short range to 100% at long range. Spin–orbit coupling is only in the values that name it, which are single points with any moment along the normal. Each listed charge's lowest state in the main cell was tested by our DFT code's search for lower electronic states. A charged cell is corrected to a lone defect by our own form of the dielectric-slab correction (after Komsa and others, Phys. Rev. X 4, 031044), with r²SCAN+rVV10's static polarisabilities and the far atoms' potentials.", "lab_check_and_known_error": "This kind missed its lab check for levels, sites and ionisation energies, and passed it for the type of doping. The levels were measured by tunnelling in Mo and W dichalcogenides on substrates, while these sheets are free, and are themselves uncertain by 0.1 to 0.35 eV. With spin–orbit shifts added, HSE06's one-electron levels missed 21 measured depths by 0.30 eV on average (14% of the gap, against a mark of 10%), mostly by being shallower, and ordered 87% of clearly different pairs rightly. Its charge transition levels missed 12 by 0.29 eV (15%), the screened hybrid's by 0.27 (14%), and both ordered only 55% rightly. HSE06 had the measured type of doping in 24 of 26 cases, and the site, shape or spin in 10 of 14, some of them measured on thicker crystals, and two hosts' ionisation energies missed by 3% on average. Before doubtful measurements were set aside those were 25 of 29, 10 of 15 and, for three hosts, 6%. No formation energy was checked against a measurement. In r²SCAN+rVV10, and mostly in Mo and W dichalcogenides, a cell about twice as large moved formation energies and levels by 0.02 eV on average (under 1% of the mean energy or gap), though a shallow carrier's can move by 0.2. In that functional VASP repeated 49 formation energies to 0.02 eV on average (0.7% of their mean size), and 99 levels to under 0.01 eV (0.3% of the gap). In 59 cases from across this kind, a search with three times the starts found an HSE06 state that was over 0.1 eV lower (4% of a typical gap) at 10 of 195 charges, by up to 0.85 eV, though at none in a Mo or W dichalcogenide.", "definitions": "A defect counts as named while its guests stay near their sites and no other atom leaves its own by most of a bond. Other defects of the same atoms, such as swaps, weren't searched in full. Charge transition levels are thermodynamic, between the lowest shapes and spins found at each charge, and include the weakly screened energy of charging a sheet in vacuum. Of the band gaps, only the screened hybrid's and G₀W₀'s have that energy too, so a level just beyond another method's edge (a negative depth) can be inside a free sheet's gap. The screened hybrid's depths can be a few tenths of an eV too large, as its gap is mostly wider than G₀W₀'s and lacks spin–orbit coupling. A substrate or a dielectric would narrow the gap, and make donors and acceptors shallower. A carrier spreads over the cell if its mean weight on the outer half of the atoms is over 60% of that on all. A charge that is only such a carrier isn't counted, and a method that doesn't hold a charge has no value for its levels. A defect that is positive at mid-gap acts as a donor, and one that is negative as an acceptor, while a neutral one may still be a deep trap. There two charges are given where a level lies within 0.1 eV, and a neutral defect's spread carrier counts as given up. The screening length is 2π times the in-plane polarisability. One-electron levels are Kohn–Sham eigenvalues above that method's valence band, aligned by the far atoms with no charge correction. They're among the ten bands on either side of the last filled one, less those that spread over the cell. Without spin or spin–orbit coupling each holds two electrons. HSE06's solid reservoirs have r²SCAN+rVV10's cells, which are scaled to its own minimum unless they hold layers, chains or molecules. In a limit that is rich in one of the host's elements, the monolayer sets the other's, and no further compound is considered. A method in which the monolayer is unstable against its elements has no such limits. Heights count from the bent sheet, and nearest atoms are in Å from the defect's middle, with z along the normal. Moments are Hirshfeld's. A small v is a vacancy.", "notes": ["At the charge +2, r²SCAN+rVV10 didn't hold a further hole at the defect.", "At the charge +1, r²SCAN+rVV10 didn't hold a further hole at the defect.", "In HSE06 the level to the charge -2 lies well inside the conduction band, and isn't listed.", "In HSE06 the charge -1 is stable over less than 0.15 eV, which is within the method's error."], "host_values": {"lattice_constants_Å": {"HSE06": [3.285], "r²SCAN+rVV10": [3.297], "rev-vdW-DF2": [3.3]}, "bonds_in_HSE06_Å": {"W–S": [2.43]}, "band_gap_eV": {"HSE06": 1.38, "screened hybrid": 1.91, "r²SCAN+rVV10": 1.02, "rev-vdW-DF2": 1.01, "r²SCAN+rVV10 with spin–orbit coupling": 0.99}, "valence_band_from_the_vacuum_eV": {"HSE06": -5.89, "screened hybrid": -6.17, "r²SCAN+rVV10": -5.69, "rev-vdW-DF2": -5.74, "r²SCAN+rVV10 with spin–orbit coupling": -5.67}, "static_screening_length_in_r²SCAN+rVV10_Å": 41.2, "formation_energy_eV_per_formula_unit": {"HSE06": -2.58, "r²SCAN+rVV10": -2.39, "rev-vdW-DF2": -2.34}}, "formation_energy_when_neutral_eV": {"from graphite and α-S": {"HSE06": 3.9, "r²SCAN+rVV10": 3.77, "rev-vdW-DF2": 3.62}, "on the two limits": "They are lower bounds, since a guest's own compounds with the host's elements may form first, which can raise them by several eV.", "W-rich, with C from graphite": {"HSE06": 2.61, "r²SCAN+rVV10": 2.58, "rev-vdW-DF2": 2.44}, "S-rich, with C from graphite": {"HSE06": 3.9, "r²SCAN+rVV10": 3.77, "rev-vdW-DF2": 3.62}}, "charge_with_the_Fermi_level_at_mid_gap": {"HSE06": "0", "screened hybrid": "0", "r²SCAN+rVV10": "0", "rev-vdW-DF2": "0"}, "charges_stable_within_the_gap": {"HSE06": [0, -1], "screened hybrid": [0, -1]}, "charge_transition_levels": [{"transition": "(0/-1)", "from_the_vacuum_eV": {"HSE06": -4.64, "screened hybrid": -4.71, "r²SCAN+rVV10": -4.67, "rev-vdW-DF2": -4.66, "r²SCAN+rVV10 with spin–orbit coupling": -4.67}, "above_the_valence_band_eV": {"HSE06": 1.25, "screened hybrid": 1.46, "r²SCAN+rVV10": 1.02, "rev-vdW-DF2": 1.07, "r²SCAN+rVV10 with spin–orbit coupling": 1.0}, "below_the_conduction_band_eV": {"HSE06": 0.13, "screened hybrid": 0.45, "r²SCAN+rVV10": 0.0, "rev-vdW-DF2": -0.07, "r²SCAN+rVV10 with spin–orbit coupling": -0.01}}], "agreement_of_the_methods": "HSE06, r²SCAN+rVV10 and rev-vdW-DF2 agree on the sign of the formation energy from the elements, and span 0.28 eV, or 7% of the largest. HSE06, screened hybrid, r²SCAN+rVV10 and rev-vdW-DF2 agree on its charge at mid-gap. From the vacuum, the 4 functionals' (0/-1) levels span 0.07 eV, or 5% of HSE06's gap.", "states": [{"charge": 0, "method": "HSE06", "net_spin_μB": 0, "structure": "One C lies 0.81 Å inwards from a site of S, with 3 W at 2.06 Å.", "Bader_charges_e": ["C -1.01"], "one_electron_levels_in_the_gap_eV": {"HSE06": [], "r²SCAN+rVV10 with spin–orbit coupling": ["0.85 (×2): empty"]}, "nearest_atoms": ["C 0.00 0.00 0.67", "W 1.66 0.96 -0.07", "W 0.00 -1.92 -0.07", "W -1.66 0.96 -0.07", "S 0.00 0.00 -1.61", "S -1.63 2.82 1.48", "S 1.63 -2.82 1.48", "S 3.26 0.00 1.48", "S -3.26 0.00 1.48", "S 1.63 2.82 1.48", "S -1.63 -2.82 1.48"]}, {"charge": -1, "method": "HSE06", "net_spin_μB": 1, "structure": "One C lies 0.56 Å inwards from a site of S, with 3 W at 2.07 Å.", "largest_moments_μB": ["C 0.45", "S 0.08"], "Bader_charges_e": ["C -1.10"], "one_electron_levels_in_the_gap_eV": {"HSE06": ["0.58: up, filled, 44% on W, 35% on S, 21% on C"], "r²SCAN+rVV10 with spin–orbit coupling": ["0.54: filled"]}, "charge_correction_eV": 0.73, "nearest_atoms": ["C 0.00 0.00 0.91", "W 1.57 0.91 -0.07", "W 0.00 -1.82 -0.07", "W -1.58 0.91 -0.07", "S 0.00 0.00 -1.71", "S -1.62 2.80 1.48", "S -3.23 0.00 1.48", "S 1.61 -2.80 1.48", "S 3.23 0.00 1.48", "S 1.62 2.80 1.48", "S -1.62 -2.80 1.48"]}], "run_times": ["r²SCAN+rVV10 single point in our DFT code (48 atoms): 14 s on 4 vCPUs (AMD EPYC).", "r²SCAN+rVV10 rough relaxations of the search, up to eight in turn, in our DFT code, 17 runs (48 atoms): 35 to 2,292 s each on 4 vCPUs (AMD EPYC, Intel Xeon).", "relaxations with a learned potential, and not DFT (48 atoms): 10 s on one shared H100.", "relaxations with the learned potential PET-MAD, and not DFT (48 atoms): 109 s on 16 vCPUs (AMD EPYC).", "r²SCAN+rVV10 single point in our DFT code, 5 runs (108 atoms): 29 to 84 s each on 16 vCPUs (AMD EPYC, Intel Xeon).", "r²SCAN+rVV10 relaxation in our DFT code, 8 runs (108 atoms): 54 to 179 s each on 16 vCPUs (AMD EPYC, Intel Xeon).", "HSE06 single point in our DFT code (108 atoms): 100 s on 16 vCPUs (AMD EPYC).", "HSE06 relaxation in our DFT code, 5 runs (108 atoms): 12 to 52 s each on one H100.", "HSE06 search for a lower electronic state in our DFT code, 3 runs (108 atoms): 36 to 45 s each on one H100.", "r²SCAN+rVV10 search for a lower electronic state in our DFT code, 3 runs (108 atoms): 174 to 820 s each on 16 vCPUs (Intel Xeon).", "screened hybrid single point in our DFT code (108 atoms): 735 s on 16 vCPUs (AMD EPYC).", "screened hybrid single point with a search for a lower electronic state in our DFT code, 3 runs (108 atoms): 37 to 68 s each on one H100.", "rev-vdW-DF2 single point in our DFT code (108 atoms): 43 s on 16 vCPUs (Intel Xeon).", "rev-vdW-DF2 relaxation with a search for a lower electronic state in our DFT code, 3 runs (108 atoms): 66 to 229 s each on 16 vCPUs (AMD EPYC, Intel Xeon).", "r²SCAN+rVV10 spin–orbit single point in our DFT code (108 atoms): 14 s on one H100.", "r²SCAN+rVV10 spin–orbit single point with a search for a lower electronic state in our DFT code, 3 runs (108 atoms): 19 to 28 s each on one H100."]}